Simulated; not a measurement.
{"formula": "Y3Ag3ZrSe8", "space_group": "R-3m", "property": "band gap", "method": {"name": "HSE06, without phonons or spin–orbit coupling, but for the values that name the coupling", "program": "dft", "known_error": "In our tests on nine compounds of Cu with an early transition metal, HSE06 was usually too wide, by 0.3 eV on average, and in two such oxides of Ag it was within 0.25."}, "notes": ["Coordinates of k are in the reciprocal axes of the conventional cell."], "values": {"band_gap_eV": 1.9, "gap_type": "indirect", "valence_top_at": "zone-boundary point k = (0, 0, 1.5)", "conduction_bottom_at": "Γ", "least_direct_gap_eV": 1.98, "least_direct_gap_at": "zone-boundary point k = (0, 0, 1.5)", "band_gap_with_spin_orbit_eV": 1.8}, "structure": {"cell": {"a": 8.147, "c": 19.475}, "sites": [["Ag", "9d", 0.5, 0, 0.5], ["Y", "9e", 0.5, 0, 0], ["Zr", "3a", 0, 0, 0], ["Se", "6c", 0, 0, 0.2505], ["Se", "18h", 0.1597, 0.8403, 0.0792]], "relaxed_in": "r²SCAN+rVV10", "starting_structure": "a calculated one from the Alexandria database"}, "ground_state": {"method": "r²SCAN+rVV10", "program": "dft", "energy_above_hull_meV_per_atom": 49, "band_gap_eV": 1.34, "magnetic_order": "none"}, "notes_on_the_results": {"notes": ["The gap with spin–orbit coupling is HSE06's, less the 0.10 eV that the coupling takes from the gap in r²SCAN on this structure."]}, "run_times": {"this_property": ["HSE06 single point with band energies (15 atoms, 50 k-points, bands at 5 k-points): 60 s on 16 vCPUs (AMD EPYC).", "r²SCAN single point, 2 runs (15 atoms): 15 s (3×3×3 k-mesh) and 22 s (5×5×5 k-mesh) on 4 vCPUs (AMD EPYC).", "r²SCAN single point with band energies, 2 runs (15 atoms, 3×3×3 k-mesh): 19 s (bands at 15 k-points) and 29 s (bands at 35 k-points) on 4 vCPUs (AMD EPYC).", "r²SCAN single point with band energies (15 atoms, 3×3×3 k-mesh, bands at 40 k-points): 11 s on 16 vCPUs (AMD EPYC).", "r²SCAN+SOC single point with band energies (15 atoms, 3×3×3 k-mesh, with a search for the band edges over many further k-points): 16 s on 16 vCPUs (AMD EPYC).", "Together these used 29 vCPU-minutes.", "Of these, the runs added for a study of the band edges with spin–orbit coupling (methods run: r²SCAN, r²SCAN+SOC) used 13 vCPU-minutes.", "A calculation may also rest on runs that weren't added for it."]}}